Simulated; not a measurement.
{"material": "amorphous SiO₂/largely crystalline HfO₂ with an oxide layer of 75% B and 25% Hg", "family": "dipole layers between amorphous silica and largely crystalline hafnia", "design": {"dopant": "Hg", "codopant": "B", "share": 75}, "added_cations_1e14_per_cm2": {"B": 5.44, "Hg": 1.81}, "method": "Learned potentials made this structure. NEP89 quenched the two films, and PET-MAD relaxed them, and then, with every mass set to 25 u, melted the middle of the stack at 5000 K, held it at 3200 K for 4.5 ps, cooled it to 1400 K in 9 ps and then to 100 K, and relaxed it. r²SCAN at 500 eV (PAW, Γ point, dipole correction) then relaxed it for up to 12 steps, towards 0.12 eV/Å. Atoms tagged 0 stayed where the potentials put them, and those tagged 2 moved as one body. The undoped stacks' and crystalline oxides' values were calculated beforehand in the DFT code, with the same PAW files. A threshold shift is the vacuum step of a blank, which is the same stack with a layer of HfO₂, less this stack's.", "check_against_measurements": "This method missed its check: for six elements, differences between mean shifts were 0.32 V off, where 0.25 was allowed and predicting no change gives 0.44. That supports a large change's direction, and not its size. The other quantities are unchecked. No measured shift was compared for B. No measured shift was compared for Hg.", "limits": "There is no silicon channel, gate metal or fixed charge, and the layer was put at the interface by hand. The potentials have no explicit long-range electrostatics. PET-MAD's energies favour large dipoles more than r²SCAN's do, so it probably exaggerates differences between layers. The slab's free faces can set its gap. The melt's height is fixed by an assumed volume for each oxide, which the added thickness mostly repeats.", "note": "This is one small glass. Its step scatters from glass to glass by 0.6 to 1.2 V, depending on the layer, so only the mean of many is a prediction. A state's shares are as the DFT code divides it among the atoms, and another division would give other shares.", "zero_of_the_shifts": "The blank only adds HfO₂ to HfO₂, which should shift nothing, yet its vacuum step lies 0.26 ± 0.05 V from that of the stack with no layer, for an unknown cause. So the zero of these shifts is unsure by about that much, and those from the blank were mostly more negative than the measured ones.", "threshold_shift_of_all_cells_V": {"mean": -0.563, "standard_error": 0.1, "cells": 96, "mean_from_the_stack_with_no_layer": -0.303}, "r2SCAN": {"vacuum_step_hafnia_less_silica_eV": 3.018, "slab_gap_eV": 1.137, "highest_filled_state_shares": {"Si": 0.0, "O": 0.95, "Hf": 0.05, "B": 0.0, "Hg": 0.0}, "lowest_empty_state_shares": {"Si": 0.3, "O": 0.7, "Hf": 0.0, "B": 0.0, "Hg": 0.0}, "threshold_shift_V": -3.98, "largest_force_left_eV_per_angstrom": 0.666, "dopants": {"B": {"effective_coordination_number": 2.89, "oxygen_bond_angstrom": 1.368, "share_of_its_oxygens_on_Si": 0.44, "share_of_its_oxygens_on_Hf": 0.44}, "Hg": {"effective_coordination_number": 3.72, "oxygen_bond_angstrom": 2.235, "share_of_its_oxygens_on_Si": 0.0, "share_of_its_oxygens_on_Hf": 0.86}}, "Si_O_Si_bridges": 44, "oxygens_on_one_Si": 7, "O_O_bonds": 0}, "structure_from_the_learned_potentials": {"cell_angstrom": [10.5, 10.5, 29.0], "elements": "Si O Si O O Si Si O Si O O O O Si O Si O O O O Si O Si O O Si Si Si O O O O Si O O Si O O O Si O O O Si O Si O O O O O O O Si Si O O O O O O O Si Si Si O Si O O Si O O Hf Hf Hf Hf Hf O O O Hf Hf O Hf Hf O O O O O O Hf O O O O O O Hf Hf O Hf O O O O O O Hf O O O Hf O Hf O Hf Hf O O O O O Hf O Hf O O O O O Hf Hf O Hf Hf O O O O O O O O O B O O O O Hg O O B O O B O B B B O Hg", "tags": "1111001010010000000001011110000101010010101000101011001100011111111100112221222221112211211212121111121211121212221211212212121212211221211121221111111111111111111", "positions_angstrom": [[6.991, 4.741, 9.139], [5.295, 2.067, 11.75], [1.461, 2.022, 12.416], [1.775, 3.43, 11.632], [0.617, 8.298, 5.832], [5.634, 7.336, 8.512], [5.38, 3.668, 11.412], [6.863, 6.361, 8.962], [8.466, 9.012, 13.307], [8.092, 10.269, 7.908], [0.619, 5.64, 5.967], [4.995, 7.844, 9.88], [3.835, 1.949, 5.341], [0.667, 4.243, 6.797], [4.625, 6.351, 7.686], [8.202, 0.136, 6.313], [4.425, 3.103, 7.583], [7.179, 9.641, 5.502], [0.771, 4.534, 8.396], [8.822, 2.155, 8.542], [4.677, 1.736, 8.421], [5.66, 4.065, 9.831], [8.435, 2.931, 7.175], [2.687, 8.967, 9.535], [6.6, 4.324, 12.231], [2.063, 6.708, 11.877], [4.088, 1.108, 11.234], [1.352, 7.004, 6.428], [7.817, 1.752, 6.191], [5.42, 7.312, 5.34], [9.778, 3.491, 6.475], [0.057, 8.76, 10.107], [3.579, 0.453, 5.984], [8.485, 2.586, 12.106], [2.006, 3.444, 6.365], [3.882, 8.688, 10.653], [9.753, 10.49, 5.833], [1.272, 7.04, 8.061], [3.228, 7.826, 11.853], [5.799, 8.831, 5.906], [4.555, 10.059, 11.123], [2.869, 7.014, 5.879], [2.75, 1.067, 12.112], [7.788, 0.97, 8.956], [6.238, 1.427, 8.745], [0.658, 9.84, 6.329], [8.194, 4.348, 10.127], [2.009, 0.063, 5.775], [9.954, 6.376, 9.975], [0.725, 9.852, 7.938], [8.281, 0.579, 10.43], [8.597, 0.072, 12.904], [3.978, 0.544, 7.562], [3.627, 3.347, 6.187], [9.932, 7.602, 11.114], [0.164, 1.282, 11.777], [5.976, 8.555, 7.499], [4.214, 4.76, 5.588], [7.401, 4.099, 7.698], [0.625, 7.353, 12.175], [8.647, 8.169, 11.845], [3.785, 1.73, 9.763], [8.136, 4.092, 11.727], [0.814, 5.858, 9.291], [9.031, 1.115, 11.797], [3.994, 4.311, 11.859], [1.203, 8.809, 9.031], [9.713, 4.376, 14.477], [4.566, 9.791, 5.423], [4.319, 6.324, 6.084], [9.118, 5.183, 12.33], [2.02, 6.087, 10.319], [6.851, 4.336, 22.128], [9.439, 2.583, 23.227], [4.188, 9.585, 23.22], [2.533, 4.166, 18.393], [9.441, 9.583, 23.224], [8.292, 0.836, 23.652], [5.442, 6.084, 21.644], [2.72, 6.085, 21.839], [1.605, 4.336, 22.131], [5.055, 6.09, 19.518], [1.074, 5.621, 17.821], [2.685, 0.855, 18.372], [9.438, 6.082, 23.226], [5.482, 4.339, 23.603], [3.657, 5.924, 17.891], [4.068, 4.284, 19.779], [0.232, 7.838, 23.593], [4.16, 7.922, 19.592], [2.249, 5.446, 12.831], [1.605, 7.836, 22.123], [9.444, 7.916, 18.995], [8.29, 4.336, 23.655], [1.456, 9.662, 17.867], [0.231, 4.331, 23.6], [8.718, 1.019, 16.23], [1.532, 0.506, 20.039], [10.411, 5.086, 16.265], [10.296, 1.655, 17.244], [4.129, 0.748, 19.771], [6.854, 7.831, 22.125], [9.427, 0.469, 18.663], [2.718, 2.588, 21.843], [6.625, 0.872, 19.907], [1.349, 2.42, 18.411], [6.804, 9.431, 18.156], [0.193, 2.578, 21.645], [5.288, 2.574, 19.502], [7.972, 6.082, 21.833], [6.66, 7.731, 19.978], [5.439, 2.594, 21.643], [6.855, 0.836, 22.125], [2.718, 9.587, 21.831], [0.221, 9.544, 19.482], [5.481, 0.837, 23.592], [7.406, 0.808, 17.646], [5.31, 9.54, 19.546], [8.292, 7.829, 23.652], [6.469, 5.955, 18.048], [7.967, 2.588, 21.838], [3.041, 7.84, 23.65], [8.871, 5.944, 17.298], [4.188, 2.587, 23.229], [9.128, 4.835, 19.776], [1.602, 0.836, 22.125], [5.852, 0.62, 16.384], [3.041, 0.834, 23.65], [1.267, 7.808, 20.052], [0.19, 9.587, 21.639], [5.482, 7.836, 23.596], [7.701, 7.593, 18.042], [7.888, 4.416, 18.371], [3.041, 4.339, 23.66], [4.19, 6.086, 23.229], [0.102, 6.108, 19.544], [5.441, 9.582, 21.636], [1.555, 3.736, 15.969], [6.776, 2.703, 18.022], [6.549, 4.292, 20.014], [0.197, 6.081, 21.646], [1.484, 4.623, 20.051], [0.232, 0.831, 23.599], [7.964, 9.583, 21.843], [0.375, 6.941, 15.455], [9.276, 5.349, 13.704], [5.321, 8.935, 15.612], [3.861, 2.548, 17.968], [7.488, 8.057, 16.084], [4.159, 9.89, 17.5], [4.954, 5.032, 15.494], [6.984, 8.772, 13.886], [1.499, 2.446, 13.944], [1.536, 2.52, 15.331], [9.713, 8.765, 14.323], [9.454, 3.458, 17.279], [5.106, 9.998, 16.48], [8.948, 6.609, 14.125], [2.668, 4.334, 12.13], [9.899, 7.458, 14.71], [6.614, 8.589, 15.219], [1.415, 1.343, 16.015], [2.638, 7.802, 17.666]]}, "structure_after_r2SCAN": {"cell_angstrom": [10.5, 10.5, 29.0], "elements": "Si O Si O O Si Si O Si O O O O Si O Si O O O O Si O Si O O Si Si Si O O O O Si O O Si O O O Si O O O Si O Si O O O O O O O Si Si O O O O O O O Si Si Si O Si O O Si O O Hf Hf Hf Hf Hf O O O Hf Hf O Hf Hf O O O O O O Hf O O O O O O Hf Hf O Hf O O O O O O Hf O O O Hf O Hf O Hf Hf O O O O O Hf O Hf O O O O O Hf Hf O Hf Hf O O O O O O O O O B O O O O Hg O O B O O B O B B B O Hg", "tags": "1111001010010000000001011110000101010010101000101011001100011111111100112221222221112211211212121111121211121212221211212212121212211221211121221111111111111111111", "positions_angstrom": [[7.006, 4.736, 9.159], [5.281, 2.082, 11.756], [1.434, 1.994, 12.417], [1.782, 3.429, 11.698], [0.617, 8.298, 5.832], [5.634, 7.336, 8.512], [5.386, 3.68, 11.426], [6.863, 6.361, 8.962], [8.638, 8.95, 13.459], [8.092, 10.269, 7.908], [0.619, 5.64, 5.967], [4.987, 7.867, 9.86], [3.835, 1.949, 5.341], [0.667, 4.243, 6.797], [4.625, 6.351, 7.686], [8.202, 0.136, 6.313], [4.425, 3.103, 7.583], [7.179, 9.641, 5.502], [0.771, 4.534, 8.396], [8.822, 2.155, 8.542], [4.677, 1.736, 8.421], [5.671, 4.064, 9.836], [8.435, 2.931, 7.175], [2.669, 9.002, 9.574], [6.611, 4.339, 12.235], [2.113, 6.701, 11.883], [4.081, 1.121, 11.238], [1.352, 7.004, 6.428], [7.817, 1.752, 6.191], [5.42, 7.312, 5.34], [9.778, 3.491, 6.475], [0.036, 8.78, 10.121], [3.579, 0.453, 5.984], [8.362, 2.49, 12.1], [2.006, 3.444, 6.365], [3.894, 8.709, 10.662], [9.753, 10.49, 5.833], [1.272, 7.04, 8.061], [3.285, 7.811, 11.851], [5.799, 8.831, 5.906], [4.579, 10.078, 11.111], [2.869, 7.014, 5.879], [2.716, 1.044, 12.06], [7.788, 0.97, 8.956], [6.238, 1.427, 8.745], [0.658, 9.84, 6.329], [8.204, 4.342, 10.153], [2.009, 0.063, 5.775], [9.981, 6.387, 10.005], [0.725, 9.852, 7.938], [8.255, 0.533, 10.432], [8.791, -0.011, 12.957], [3.978, 0.544, 7.562], [3.627, 3.347, 6.187], [9.968, 7.606, 11.158], [0.141, 1.342, 11.657], [5.976, 8.555, 7.499], [4.214, 4.76, 5.588], [7.401, 4.099, 7.698], [0.698, 7.382, 12.169], [8.708, 8.128, 11.957], [3.788, 1.735, 9.757], [8.145, 4.033, 11.757], [0.83, 5.858, 9.304], [9.027, 1.063, 11.799], [3.992, 4.319, 11.832], [1.192, 8.834, 9.058], [9.718, 4.226, 14.566], [4.566, 9.791, 5.423], [4.319, 6.324, 6.084], [9.207, 5.018, 12.383], [2.047, 6.074, 10.322], [6.89, 3.83, 22.406], [9.478, 2.077, 23.504], [4.227, 9.08, 23.497], [2.441, 3.613, 18.576], [9.48, 9.077, 23.502], [8.331, 0.331, 23.93], [5.481, 5.578, 21.921], [2.76, 5.579, 22.117], [1.644, 3.83, 22.408], [5.116, 5.582, 19.857], [1.023, 5.181, 18.052], [2.689, 0.327, 18.638], [9.477, 5.576, 23.504], [5.521, 3.833, 23.88], [3.617, 5.47, 17.881], [4.042, 3.869, 19.892], [0.271, 7.332, 23.87], [4.193, 7.395, 19.691], [2.284, 5.453, 12.856], [1.644, 7.331, 22.4], [9.463, 7.44, 19.218], [8.33, 3.83, 23.932], [1.278, 9.322, 18.063], [0.27, 3.826, 23.878], [8.613, 0.512, 16.469], [1.543, 0.019, 20.29], [10.33, 4.72, 16.466], [10.229, 1.171, 17.37], [4.168, 0.178, 19.952], [6.893, 7.325, 22.402], [9.353, 0.021, 18.905], [2.757, 2.082, 22.12], [6.641, 0.353, 20.136], [1.341, 1.887, 18.492], [6.69, 8.891, 18.346], [0.232, 2.072, 21.922], [5.289, 2.094, 19.773], [8.011, 5.576, 22.11], [6.716, 7.219, 20.24], [5.478, 2.088, 21.921], [6.894, 0.33, 22.402], [2.757, 9.081, 22.109], [0.13, 9.143, 19.786], [5.52, 0.332, 23.869], [7.366, 0.296, 17.938], [5.353, 9.01, 19.878], [8.331, 7.323, 23.93], [6.396, 5.53, 18.268], [8.006, 2.082, 22.116], [3.08, 7.334, 23.927], [8.691, 5.47, 17.348], [4.228, 2.082, 23.507], [9.061, 4.506, 19.867], [1.641, 0.33, 22.403], [5.865, 0.082, 16.527], [3.08, 0.328, 23.928], [1.272, 7.378, 20.276], [0.229, 9.081, 21.916], [5.521, 7.33, 23.873], [7.738, 7.12, 18.296], [7.831, 3.939, 18.522], [3.08, 3.833, 23.937], [4.229, 5.581, 23.506], [0.145, 5.629, 19.869], [5.48, 9.076, 21.914], [1.49, 3.395, 16.093], [6.731, 2.195, 18.264], [6.534, 3.816, 20.236], [0.236, 5.575, 21.923], [1.476, 4.089, 20.259], [0.271, 0.325, 23.876], [8.003, 9.077, 22.12], [0.251, 6.681, 15.767], [9.335, 5.203, 13.774], [5.423, 8.399, 15.716], [3.835, 2.032, 18.251], [7.654, 7.723, 16.279], [4.005, 9.371, 17.481], [4.76, 6.635, 16.654], [7.185, 8.756, 14.136], [1.45, 2.301, 13.956], [1.356, 2.243, 15.356], [9.867, 8.59, 14.462], [9.422, 3.016, 17.415], [5.063, 9.541, 16.636], [9.042, 6.483, 14.133], [2.68, 4.33, 12.16], [9.924, 7.259, 14.899], [6.852, 8.298, 15.404], [1.085, 1.032, 15.886], [2.304, 7.375, 18.096]]}, "run_times": ["melt and quench of 2 cells with the learned potential PET-MAD, 64 runs (163 atoms): 2,008 to 6,392 s each on 4 vCPUs (AMD EPYC, Intel Xeon).", "r²SCAN relaxation, 120 runs (163 atoms): 135 to 1,587 s each on 16 vCPUs (AMD EPYC, Intel Xeon).", "HSE06 single point, 3 runs (163 atoms): 745 to 1,022 s each on 16 vCPUs (Intel Xeon)."]}